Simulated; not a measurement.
{"formula": "Ti2Al3", "space_group": "P4/m", "property": "optical response and colour of a metal", "method": {"name": "r²SCAN", "program": "dft", "known_error": "In our tests on 21 metals, its reflectance near 633 nm missed the measured one by 4 percentage points in the median, but by 19 to 28 in copper, TiN and AuAl₂, and in an earlier test by 38 in VN."}, "notes": ["The spectrum is that of independent particles, without local fields or spin–orbit coupling. The free electrons' damping isn't calculated, but taken as 0.1 eV. The transitions between bands are smeared by 0.1 eV, and their lifetimes, which would smooth peaks and dips, are left out.", "A reflectance is a flat surface's at normal incidence, and the colour is that of its mirror reflection in daylight. They and ε are means over polarisations. The film is free-standing and has that mean ε, and the sunlight is AM1.5G. The sphere is far smaller than the wavelength, and a value for a range is a mean over photon energy.", "The lowest plasmon is taken as the first energy at which ε₁ rises through zero with an ε₂ under 2, or under 5 if that zero is sharp. The strongest peak of energy loss can lie far higher. Over 8 eV ε₁ often grazes zero, so the plasmon can be many eV wide, and another zero could have counted. Its energy hasn't been tested against measurement."], "caution": "The crystal's structure or ground state is in some doubt; see the notes after the results.", "values": {"unscreened_plasma_energy_of_free_electrons_eV": 3.3, "least_unscreened_plasma_energy_over_polarisations_eV": 3.06, "polarisation_of_plasmon_and_onset": "across c", "lowest_plasmon_eV": 16.79, "interband_onset_eV": null, "reflectance_percent": {"450 nm": 51, "550 nm": 52, "633 nm": 53, "650 nm": 53}, "permittivity_at_633_nm": {"ε1": 0.72, "ε2": 20}, "interband_ε2": {"0.5 eV": 63, "0.75 eV": 44, "1 eV": 33, "1.25 eV": 29, "1.5 eV": 26, "2 eV": 19, "3 eV": 13, "5 eV": 11}, "colour_CIELAB": {"L*": 77, "a*": 0, "b*": 1, "C*": 1}, "sunlight_absorbed_by_an_opaque_piece_percent": 43, "daylight_through_a_10_nm_film_percent": 24, "width_of_hyperbolic_range_eV": 0.0, "absorption_of_a_small_sphere_in_water_um2_per_um3": {"400 to 700 nm": 15, "700 to 1350 nm": 5.2}, "mean_interband_ε2_from_800_to_2500_nm": 37}, "structure": {"cell": {"a": 6.291, "c": 4.016}, "sites": [["Ti", "4j", 0.1975, 0.3798, 0], ["Al", "1a", 0, 0, 0], ["Al", "1d", 0.5, 0.5, 0.5], ["Al", "4k", 0.1014, 0.6903, 0.5]], "relaxed_in": "r²SCAN", "starting_structure": "a calculated one, made by putting other elements into a structure from the Materials Project or the Crystallography Open Database and relaxing it with the learned potential PET-OMat"}, "ground_state": {"method": "r²SCAN", "program": "dft", "energy_above_hull_meV_per_atom": 1, "magnetic_order": "none"}, "notes_on_the_results": {"notes": ["The free electrons' plasma energy is 3.30 eV (3.4 across c and 3.1 along c). The plasmon is given for light polarised across c, where the crystal conducts best. That polarisation's ε₁ first rises through zero at 1.21 eV, but with an ε₂ of 29 that is too damped to count as a plasmon. The lowest zero that is sharp, or has little loss, is the plasmon at 16.79 eV.", "Up to 8 eV, the mean ε₂ of the transitions between bands has a local peak of 14 at 5.4 eV. For light polarised across c, the ε₂ of the transitions between bands is already over 1 at 0.3 eV, the lowest energy that is looked at, so no onset is given. A clear window, in which it stays under 1 just above the plasmon, is looked for only where the plasmon lies under 5 eV.", "At 633 nm, by axis, ε is −0.26 + 20i across c and 2.7 + 18i along c. Depending on the polarisation, it reflects 54% across c and 49% along c, a contrast of 5 points.", "Between 0.5 and 5 eV, a small sphere of it in water absorbs with its most prominent peak at 4.67 eV, where its cross-section for each volume is 44 μm² per μm³ and ε is −0.04 + 9.6i for the polarisation that absorbs most. The sphere's plasmon needs ε₁ near −3.5 and a small ε₂.", "From 0.51 eV to 0.82 eV, ε₁ is negative for one polarisation and positive for another, and that is the widest of several such stretches. But to count as hyperbolic it has to be larger in size than ε₂ in both, and no such range is 0.05 eV wide. Within that stretch it comes nearest at 0.65 eV, where ε is −20 + 51i across c and 4.9 + 55i along c.", "The remaining notes are on the crystal's structure and ground state.", "Learned potentials relaxed some other structures of this formula and put them higher, and DFT didn't calculate them, so one may still be lower."]}, "run_times": {"this_property": ["r²SCAN single point with independent-particle optics (10 atoms, 350 k-points, 69 empty bands): 7.2 min on 4 vCPUs (AMD EPYC)."]}}